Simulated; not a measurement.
{"material": "amorphous GaTbO₃ on monolayer WSe₂", "family": "amorphous insulators on monolayer channels", "design": {"channel": "WSe2", "host": "Ga", "guest": "Tb", "share": 0.5, "nitrogen": 0}, "what": "one cell of amorphous GaTbO₃", "formula": "Ga22Tb22O66", "method": "Quenched from the melt with the learned potential PET-MAD, which also gave the vibrations, and relaxed with its cell in r²SCAN (our DFT code). The gap with vibrations is from one snapshot, so its difference from the gap at rest is noisy. A gap is at Γ. It passes over one filled level for every 20 anions, and up to as many empty ones that are spread over fewer than ten atoms. The optical permittivity is from r²SCAN in VASP.", "check_against_measurements": {"summary": "This method failed its check, against 20 barriers for holes by photoemission on MoS₂ and WS₂ of one or more layers. A change of insulator was 1.31 eV off (root mean square), where 0.5 was allowed and predicting no change gives 1.28. The values were 1.0 eV off, and the worst, one each of TiO₂ and ZnO, 2.5 eV. Three changes of channel on silica were 0.95 eV off, against 0.57. Six conduction edges by internal photoemission were from 0.4 eV too low to 1.4 eV too high. These figures are from before hydrogen was tethered to the anions in the melt. The channel's gap, which the barrier for electrons subtracts, is unchecked, as are the density, the permittivity and the bonds.", "properties": {}}, "known_limit": "Where our DFT code holds a lanthanide's 4f shell in the core, it uses pslibrary's PAW files with an added f projector. That projector was set by agreement with VASP, so a repeat in VASP isn't wholly independent.", "caveats": ["The learned potential treated Tb as Y. DFT has Tb with its 4f shell in the core, so the edges leave out any 4f levels.", "By our own rule, a cell is partly crystallised if its cations' strongest Bragg peak is over half a perfect crystal's. Glassy ones have 0.15 to 0.4 of it, and some lie between.", "The hybrid's gaps of these glasses can miss those of real films by about 2 eV either way. Silica's is 9.9 eV against a measured 8.9 (Afanas'ev and Stesmans, 2000)."], "quench_ps": 14.1, "partly_crystallised": false, "density_g_cm3": 6.706, "optical_permittivity_zz": 3.665, "gap_ev": {"r2scan": 3.255, "hse06": 4.3, "dielectric_dependent_pbe0": 5.25, "dielectric_dependent_pbe0_with_vibrations": 5.013}, "cations": {"Ga": {"anions_around": 4.227, "median_bond_angstrom": 1.867}, "Tb": {"anions_around": 6.636, "median_bond_angstrom": 2.315}}, "largest_force_left_ev_angstrom": 0.043, "structure_from_learned_potential": {"lattice_angstrom": [[11.446, 0.0, 0.0], [0.0, 11.446, 0.0], [0.0, 0.0, 11.446]], "sites_fractional": [["O", 0.4961, 0.4394, 0.0539], ["Tb", 0.5041, 0.2757, 0.2028], ["O", 0.2819, 0.0283, 0.5778], ["O", 0.5273, 0.0855, 0.7566], ["O", 0.8945, 0.1947, 0.3739], ["Tb", 0.8664, 0.8468, 0.2633], ["Tb", 0.9983, 0.6963, 0.8935], ["Tb", 0.2723, 0.4987, 0.9166], ["Ga", 0.1475, 0.0993, 0.5263], ["O", 0.0307, 0.7778, 0.3257], ["Ga", 0.3453, 0.8721, 0.1741], ["O", 0.1345, 0.542, 0.3269], ["O", 0.2713, 0.577, 0.0793], ["O", 0.8499, 0.0149, 0.6096], ["O", 0.9029, 0.5894, 0.7564], ["O", 0.3614, 0.295, 0.9063], ["Ga", 0.9539, 0.3491, 0.3702], ["O", 0.8749, 0.8395, 0.8263], ["Tb", 0.7778, 0.7247, 0.6893], ["O", 0.9345, 0.7777, 0.0848], ["Ga", 0.2259, 0.6004, 0.4419], ["Ga", 0.2629, 0.2446, 0.0349], ["Ga", 0.4921, 0.5904, 0.7233], ["O", 0.507, 0.856, 0.2349], ["O", 0.8049, 0.4212, 0.3803], ["O", 0.7439, 0.0145, 0.3012], ["O", 0.7624, 0.8227, 0.4282], ["Ga", 0.6316, 0.9782, 0.8111], ["O", 0.5809, 0.4398, 0.2741], ["O", 0.3215, 0.3092, 0.1676], ["Tb", 0.3946, 0.1032, 0.4249], ["Ga", 0.3309, 0.3181, 0.7372], ["O", 0.9975, 0.3654, 0.5222], ["O", 0.7453, 0.0578, 0.893], ["O", 0.0441, 0.3339, 0.2414], ["Tb", 0.8827, 0.9579, 0.9956], ["O", 0.1414, 0.5936, 0.8168], ["Ga", 0.3623, 0.062, 0.7188], ["O", 0.2036, 0.1793, 0.3955], ["O", 0.6499, 0.8808, 0.674], ["Ga", 0.8612, 0.6222, 0.0996], ["O", 0.7768, 0.6438, 0.2485], ["O", 0.4511, 0.701, 0.6067], ["O", 0.3545, 0.5175, 0.3781], ["Tb", 0.6966, 0.9882, 0.5029], ["Ga", 0.5143, 0.3297, 0.9462], ["Ga", 0.712, 0.1916, 0.975], ["Ga", 0.6079, 0.9739, 0.2156], ["O", 0.375, 0.8933, 0.0131], ["O", 0.1987, 0.5646, 0.5929], ["O", 0.2031, 0.1086, 0.0841], ["Tb", 0.4419, 0.5836, 0.1732], ["O", 0.313, 0.966, 0.3094], ["Ga", 0.8482, 0.1238, 0.2389], ["Tb", 0.2314, 0.7334, 0.6989], ["O", 0.527, 0.1012, 0.2719], ["O", 0.5243, 0.6944, 0.0447], ["O", 0.071, 0.9853, 0.4396], ["Tb", 0.1387, 0.0271, 0.2506], ["O", 0.1759, 0.8736, 0.1297], ["O", 0.7166, 0.891, 0.1065], ["O", 0.7688, 0.6126, 0.5271], ["O", 0.9503, 0.0093, 0.1834], ["Tb", 0.5888, 0.2674, 0.6688], ["Ga", 0.7422, 0.4566, 0.532], ["O", 0.399, 0.2197, 0.6365], ["O", 0.0168, 0.0447, 0.8953], ["O", 0.499, 0.9383, 0.5021], ["O", 0.0489, 0.141, 0.6489], ["O", 0.046, 0.7934, 0.615], ["Tb", 0.0788, 0.217, 0.83], ["O", 0.1275, 0.8315, 0.8362], ["Ga", 0.6645, 0.7642, 0.015], ["Tb", 0.9927, 0.9495, 0.7166], ["O", 0.145, 0.3376, 0.9799], ["O", 0.7701, 0.6496, 0.968], ["Tb", 0.1365, 0.68, 0.1829], ["O", 0.3214, 0.7243, 0.2461], ["O", 0.5506, 0.6454, 0.3679], ["O", 0.8043, 0.4577, 0.1099], ["Tb", 0.7775, 0.4681, 0.8404], ["Tb", 0.2287, 0.3601, 0.3215], ["O", 0.3837, 0.6604, 0.8342], ["O", 0.8261, 0.1983, 0.0926], ["Ga", 0.6991, 0.6825, 0.3987], ["O", 0.4229, 0.2962, 0.3839], ["Tb", 0.9747, 0.3692, 0.0648], ["O", 0.2416, 0.761, 0.4798], ["O", 0.4406, 0.4396, 0.758], ["O", 0.0095, 0.5651, 0.0563], ["O", 0.5652, 0.1974, 0.0373], ["O", 0.9271, 0.3438, 0.8734], ["Ga", 0.7324, 0.4798, 0.2489], ["Ga", 0.4913, 0.4439, 0.4171], ["Tb", 0.0531, 0.4823, 0.6716], ["Ga", 0.4909, 0.8544, 0.6439], ["O", 0.3769, 0.8916, 0.7509], ["Ga", 0.4439, 0.7801, 0.926], ["O", 0.7819, 0.3667, 0.6586], ["Tb", 0.2052, 0.9649, 0.9508], ["O", 0.2482, 0.1083, 0.8234], ["O", 0.6806, 0.1734, 0.5424], ["O", 0.6487, 0.5963, 0.7532], ["Tb", 0.4208, 0.7876, 0.3998], ["Ga", 0.0901, 0.8273, 0.4648], ["O", 0.6555, 0.3099, 0.8637], ["O", 0.5929, 0.8431, 0.8899], ["Tb", 0.8734, 0.2028, 0.5697], ["O", 0.5821, 0.43, 0.5445], ["O", 0.1802, 0.3575, 0.7404]]}, "structure_after_r2scan": {"lattice_angstrom": [[11.552, 0.142, 0.007], [0.142, 11.54, -0.096], [0.007, -0.096, 11.308]], "sites_fractional": [["O", 0.4676, 0.4652, 0.008], ["Tb", 0.5076, 0.2586, 0.2196], ["O", 0.2766, 0.0226, 0.5853], ["O", 0.525, 0.0834, 0.7593], ["O", 0.8947, 0.1986, 0.3737], ["Tb", 0.8711, 0.8506, 0.2676], ["Tb", 0.0061, 0.6926, 0.8924], ["Tb", 0.2824, 0.4961, 0.9132], ["Ga", 0.1464, 0.1, 0.5309], ["O", 0.0298, 0.7728, 0.3346], ["Ga", 0.3461, 0.8765, 0.1794], ["O", 0.1408, 0.5434, 0.3176], ["O", 0.2639, 0.5877, 0.0725], ["O", 0.8456, 0.0154, 0.6093], ["O", 0.904, 0.5818, 0.7653], ["O", 0.3628, 0.2879, 0.8957], ["Ga", 0.9515, 0.3497, 0.369], ["O", 0.8789, 0.8372, 0.829], ["Tb", 0.7605, 0.7159, 0.726], ["O", 0.9384, 0.7756, 0.0893], ["Ga", 0.2298, 0.6049, 0.4328], ["Ga", 0.2662, 0.2472, 0.0287], ["Ga", 0.4893, 0.583, 0.7231], ["O", 0.5081, 0.8545, 0.2422], ["O", 0.8029, 0.4281, 0.3737], ["O", 0.7505, 0.0185, 0.3079], ["O", 0.7361, 0.8256, 0.4068], ["Ga", 0.6289, 0.9785, 0.8157], ["O", 0.5799, 0.4341, 0.251], ["O", 0.3316, 0.3085, 0.1633], ["Tb", 0.3913, 0.1028, 0.4378], ["Ga", 0.326, 0.3143, 0.7268], ["O", 0.988, 0.3695, 0.5227], ["O", 0.7404, 0.0548, 0.9009], ["O", 0.0498, 0.3294, 0.2452], ["Tb", 0.8832, 0.9543, 0.9956], ["O", 0.1483, 0.5926, 0.8085], ["Ga", 0.3636, 0.0586, 0.7237], ["O", 0.2047, 0.186, 0.4066], ["O", 0.6512, 0.8789, 0.6761], ["Ga", 0.8607, 0.6251, 0.0951], ["O", 0.7784, 0.639, 0.2445], ["O", 0.4595, 0.6981, 0.6073], ["O", 0.3607, 0.5252, 0.3657], ["Tb", 0.6898, 0.9888, 0.5078], ["Ga", 0.51, 0.3292, 0.9452], ["Ga", 0.7118, 0.1947, 0.977], ["Ga", 0.615, 0.9636, 0.2324], ["O", 0.3756, 0.8948, 0.0171], ["O", 0.2037, 0.5615, 0.5825], ["O", 0.1934, 0.1208, 0.0782], ["Tb", 0.4329, 0.5809, 0.1614], ["O", 0.3117, 0.982, 0.3043], ["Ga", 0.846, 0.1252, 0.2398], ["Tb", 0.2351, 0.7308, 0.6976], ["O", 0.5335, 0.0912, 0.2936], ["O", 0.522, 0.6997, 0.0468], ["O", 0.0741, 0.988, 0.4383], ["Tb", 0.1372, 0.0432, 0.2495], ["O", 0.1731, 0.883, 0.1347], ["O", 0.7175, 0.889, 0.1143], ["O", 0.7704, 0.619, 0.5402], ["O", 0.9496, 0.011, 0.1827], ["Tb", 0.5834, 0.2785, 0.6641], ["Ga", 0.747, 0.4624, 0.5353], ["O", 0.3984, 0.2097, 0.6313], ["O", 0.0149, 0.0407, 0.8946], ["O", 0.4934, 0.9337, 0.5087], ["O", 0.0426, 0.1388, 0.6504], ["O", 0.0602, 0.7962, 0.6145], ["Tb", 0.0785, 0.2134, 0.8325], ["O", 0.1307, 0.8275, 0.8396], ["Ga", 0.6596, 0.7668, 0.0243], ["Tb", 0.99, 0.947, 0.714], ["O", 0.1499, 0.3455, 0.9768], ["O", 0.7694, 0.66, 0.9631], ["Tb", 0.1337, 0.6886, 0.1806], ["O", 0.3222, 0.7303, 0.2453], ["O", 0.562, 0.6268, 0.3724], ["O", 0.8006, 0.4612, 0.0919], ["Tb", 0.78, 0.4585, 0.851], ["Tb", 0.2351, 0.3623, 0.3237], ["O", 0.3853, 0.6598, 0.8333], ["O", 0.8177, 0.2058, 0.1006], ["Ga", 0.7079, 0.6753, 0.4011], ["O", 0.423, 0.3046, 0.3912], ["Tb", 0.9803, 0.371, 0.0678], ["O", 0.2506, 0.7613, 0.4772], ["O", 0.4315, 0.435, 0.7359], ["O", 0.0068, 0.5632, 0.0546], ["O", 0.5646, 0.2077, 0.0408], ["O", 0.9217, 0.3262, 0.8831], ["Ga", 0.7299, 0.4794, 0.2363], ["Ga", 0.501, 0.4586, 0.4067], ["Tb", 0.0577, 0.4855, 0.6644], ["Ga", 0.4933, 0.8505, 0.6485], ["O", 0.382, 0.8879, 0.7605], ["Ga", 0.4443, 0.7833, 0.9222], ["O", 0.7788, 0.3668, 0.6604], ["Tb", 0.2041, 0.9636, 0.9526], ["O", 0.2476, 0.1049, 0.8267], ["O", 0.677, 0.1754, 0.5413], ["O", 0.6412, 0.5767, 0.7643], ["Tb", 0.4329, 0.7751, 0.402], ["Ga", 0.1014, 0.8324, 0.4639], ["O", 0.6524, 0.3071, 0.8627], ["O", 0.5972, 0.8389, 0.8887], ["Tb", 0.8681, 0.2033, 0.5703], ["O", 0.5894, 0.4327, 0.5354], ["O", 0.175, 0.3488, 0.7293]]}, "run_times": ["r²SCAN and HSE06 on the channel in our DFT code, 2 runs (3 to 12 atoms): 24 to 45 s each on 16 vCPUs (AMD EPYC, Intel Xeon).", "melt, quench and vibrations of the glass with PET-MAD, 6 runs (110 atoms): 2,431 to 2,535 s each on 4 vCPUs (AMD EPYC).", "r²SCAN relaxation of the glass in our DFT code, 6 runs (110 atoms): 120 to 667 s each on 16 vCPUs (AMD EPYC).", "levels of the glass in our DFT code, once with HSE06 and twice with dielectric-dependent PBE0, 6 runs (110 atoms): 600 to 714 s each on 16 vCPUs (AMD EPYC, Intel Xeon).", "melt and quench of the film with PET-MAD, 16 runs (142 atoms): 2,154 to 3,027 s each on 4 vCPUs (AMD EPYC).", "relaxation of the sheet on the film with PET-MAD and D3, 16 runs (178 atoms): 396 to 761 s each on 4 vCPUs (AMD EPYC).", "r²SCAN+rVV10 relaxation of the stack in our DFT code, 15 runs (178 atoms): 100 to 294 s each on 16 vCPUs (AMD EPYC, Intel Xeon).", "r²SCAN+rVV10 relaxation of the stack in our DFT code, with no result as it stopped with an error, 2 runs: 269 to 291 s each on 16 vCPUs (AMD EPYC)."]}